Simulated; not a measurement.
{"formula": "BAsO3", "space_group": "P-1", "property": "phonon spectrum", "method": {"name": "harmonic phonons by finite displacements in r²SCAN+rVV10", "program": "The DFT code for the forces and phonopy 4.13 for the interpolation, with our own scripts for the force constants and sums", "known_error": "In our tests of r²SCAN on insulators without moments, the highest optical frequency at Γ, without any longitudinal shift, was typically 1.3% from the measured one (91 crystals) and the entropy at 298 K 1.2% (62), with nine in ten within about 6 and 4%, but one soft polar mode was 30% too low."}, "notes": ["The force constants are from frozen waves at 8 distinct wavevectors, on a superlattice that is at least 9 Å across. 3 further waves were calculated apart, and the interpolation doesn't use them.", "The LO–TO splitting is from Born charges and ε∞ found by perturbation theory with r²SCAN.", "The optical frequencies at Γ are without the shift of the longitudinal modes.", "The sums over the modes are given whether or not the crystal survives to each temperature, and leave out anharmonicity and thermal expansion.", "An instability between the calculated wavevectors could be missed, as could a weak one to a uniform strain.", "The Debye temperature is that of a Debye spectrum with the same mean frequency, and can lie far from the usual one, which rests on the sound waves.", "The dispersion's lines are in the reciprocal axes of the conventional cell, and run from Γ up to the wave that doubles the primitive cell. A point with * is interpolated, which is least sure for the lowest branches, and can make a real mode imaginary. At ζ = 0 the longitudinal modes have their shift for that direction. On a superlattice under 10 Å across, a low mode with * can be off by half or more, as one was in our test of HfVGe. Here the interpolation may well make the lowest modes too soft.", "Wavevectors q are in the reciprocal axes of the conventional cell.", "The remaining notes are on the crystal's structure and ground state.", "The gap in r²SCAN+rVV10 is typically 20 to 30% too narrow, by our tests."], "caution": "Some of these results are doubtful; see the notes after them.", "values": {"has_imaginary_modes": false, "highest_frequency_cm-1": 1412, "optical_frequencies_at_gamma_cm-1": [88, 111, 185, 185, 208, 236, 238, 282, 311, 373, 431, 441, 474, 483, 485, 648, 649, 668, 685, 707, 708, 961, 986, 1222, 1222, 1245, 1278], "highest_longitudinal_frequency_at_gamma_cm-1": 1412, "frequencies_at_zone_boundary_cm-1": {"q = (0, 0, 1/2)": [27, 49, 68, 74, 94, 173, 197, 202, 224, 260, 271, 331, 378, 423, 440, 469, 487, 502, 649, 668, 686, 689, 702, 727, 974, 980, 1220, 1230, 1237, 1332], "q = (0, 1/2, 0)": [44, 71, 79, 81, 97, 173, 214, 215, 225, 237, 286, 312, 388, 423, 452, 465, 493, 502, 641, 646, 678, 688, 708, 709, 968, 988, 1223, 1227, 1241, 1374], "q = (1/2, 0, 0)": [56, 91, 92, 98, 156, 159, 219, 226, 254, 283, 298, 313, 390, 394, 431, 441, 474, 481, 630, 643, 675, 697, 712, 742, 973, 986, 1222, 1237, 1338, 1357], "q = (0, 1/2, 1/2)": [61, 71, 71, 88, 95, 178, 199, 220, 224, 246, 277, 326, 384, 417, 444, 447, 482, 509, 642, 660, 681, 690, 715, 715, 978, 986, 1226, 1227, 1238, 1337], "q = (1/2, 1/2, 1/2)": [64, 78, 106, 131, 151, 160, 208, 218, 244, 286, 304, 318, 377, 398, 437, 440, 462, 466, 636, 646, 673, 703, 729, 745, 971, 981, 1221, 1239, 1321, 1325], "q = (1/2, 0, 1/2)": [71, 84, 93, 102, 159, 169, 218, 218, 246, 278, 309, 325, 384, 388, 438, 443, 475, 480, 626, 643, 668, 704, 719, 725, 982, 986, 1217, 1230, 1315, 1390], "q = (1/2, 1/2, 0)": [74, 85, 89, 119, 148, 152, 215, 223, 259, 281, 299, 301, 378, 403, 430, 434, 462, 475, 642, 651, 677, 697, 731, 732, 973, 982, 1221, 1245, 1314, 1336]}, "dispersion_cm-1": {"(ζ, 0, 0)": {"ζ = 0": [0, 0, 0, 88, 111, 185, 186, 208, 238, 238, 282, 317, 415, 431, 441, 474, 485, 487, 648, 651, 671, 685, 708, 739, 961, 986, 1222, 1245, 1277, 1382], "ζ = 1/4*": [11, 51, 90, 107, 143, 174, 198, 213, 234, 252, 287, 317, 405, 428, 444, 448, 471, 488, 638, 654, 660, 702, 705, 741, 964, 989, 1222, 1241, 1302, 1375], "ζ = 1/2": [56, 91, 92, 98, 156, 159, 219, 226, 254, 283, 298, 313, 390, 394, 431, 441, 474, 481, 630, 643, 675, 697, 712, 742, 973, 986, 1222, 1237, 1338, 1357]}, "(0, ζ, 0)": {"ζ = 0": [0, 0, 0, 88, 111, 185, 193, 208, 236, 238, 282, 316, 384, 431, 444, 474, 485, 502, 648, 649, 684, 685, 708, 711, 962, 986, 1222, 1224, 1245, 1375], "ζ = 1/4*": [30, 35, 53, 92, 108, 175, 207, 211, 228, 240, 284, 314, 385, 427, 448, 470, 489, 501, 642, 649, 678, 689, 707, 711, 964, 988, 1222, 1226, 1243, 1374], "ζ = 1/2": [44, 71, 79, 81, 97, 173, 214, 215, 225, 237, 286, 312, 388, 423, 452, 465, 493, 502, 641, 646, 678, 688, 708, 709, 968, 988, 1223, 1227, 1241, 1374]}, "(0, 0, ζ)": {"ζ = 0": [0, 0, 0, 88, 111, 185, 189, 208, 238, 238, 282, 320, 374, 431, 450, 474, 485, 487, 648, 665, 671, 685, 708, 733, 972, 986, 1222, 1223, 1245, 1336], "ζ = 1/4*": [17, 30, 45, 82, 105, 179, 192, 207, 229, 249, 278, 326, 376, 426, 445, 471, 485, 496, 647, 667, 679, 686, 706, 730, 973, 983, 1221, 1226, 1242, 1334], "ζ = 1/2": [27, 49, 68, 74, 94, 173, 197, 202, 224, 260, 271, 331, 378, 423, 440, 469, 487, 502, 649, 668, 686, 689, 702, 727, 974, 980, 1220, 1230, 1237, 1332]}}, "density_of_states": {"bin_width_cm-1": 100, "percent_of_modes": [11, 10, 15, 7, 16, 0, 12, 8, 0, 7, 0, 0, 9, 5, 0]}, "mean_frequency_cm-1": 531, "mean_frequency_by_element_cm-1": {"B": 884, "As": 229, "O": 514}, "debye_temperature_of_the_mean_frequency_K": 1019, "widest_gap_cm-1": 213, "branch_groups": [{"branches": 12, "range_cm-1": [0, 332], "kinetic_energy_percent": {"O": 57, "As": 38}}, {"branches": 6, "range_cm-1": [373, 509], "kinetic_energy_percent": {"O": 68, "As": 18, "B": 14}}, {"branches": 6, "range_cm-1": [626, 760], "kinetic_energy_percent": {"O": 69, "B": 26}}, {"branches": 2, "range_cm-1": [961, 993], "kinetic_energy_percent": {"O": 98}}, {"branches": 4, "range_cm-1": [1206, 1412], "kinetic_energy_percent": {"B": 73, "O": 27}}], "zero_point_energy_meV_per_atom": 98.8, "vibrational_free_energy_meV_per_atom": {"50 K": 98, "100 K": 97, "200 K": 88, "298 K": 74, "600 K": 0, "1000 K": -148}, "vibrational_entropy_J_per_K_mol_atoms": {"50 K": 1.9, "100 K": 5.0, "200 K": 11.2, "298 K": 16.7, "600 K": 29.6, "1000 K": 41.0}, "isochoric_heat_capacity_J_per_K_mol_atoms": {"50 K": 2.9, "100 K": 6.4, "200 K": 11.8, "298 K": 15.5, "600 K": 21.0, "1000 K": 23.3}, "isochoric_specific_heat_at_298_K_J_per_g_K": 0.58, "mean_on_site_force_constant_N_per_m": {"B": 605, "As": 388, "O": 348}, "rms_displacement_along_one_axis_at_298_K_Å": null, "rms_displacement_along_one_axis_at_0_K_Å": null, "rms_displacement_by_axis_at_298_K_Å": null}, "structure": {"cell": {"a": 4.592, "b": 4.781, "c": 5.868, "alpha": 82.52, "beta": 75.18, "gamma": 87.81}, "sites": [["B", "2i", 0.2062, 0.0171, 0.2176], ["As", "2i", 0.2925, 0.3212, 0.7677], ["O", "2i", 0.0134, 0.7991, 0.3297], ["O", "2i", 0.1164, 0.2457, 0.0822], ["O", "2i", 0.497, 0.0069, 0.2392]], "relaxed_in": "r²SCAN+rVV10", "starting_structure": "a calculated one from the Alexandria database"}, "ground_state": {"method": "r²SCAN+rVV10", "program": "dft", "energy_above_hull_meV_per_atom": 59, "magnetic_order": "none"}, "notes_on_the_results": {"notes": ["No mode is imaginary at the wavevectors that were calculated. Between them the interpolation dips to 36i cm⁻¹ in a few modes, which is probably its own error. Calculated directly at q = (1/4, −1/4, 1/4), where it gave 32i, the lowest mode is 48 cm⁻¹. At its other dips, calculated directly, the lowest mode is 30 cm⁻¹ at q = (1/8, 1/8, 1/4), 54 cm⁻¹ at q = (1/8, −1/8, 1/2) and 21 cm⁻¹ at q = (1/8, −1/8, 0).", "The zone's boundary is listed only where a wave doubles the cell. The softest mode there has 59% of its kinetic energy on As and 33% on O.", "The displacements are unsettled and may be far off, and the sums at 50 to 200 K are less sure than the rest, since they rest on the longest waves, which the interpolation makes too soft.", "The remaining notes are on the crystal's structure and ground state.", "Another structure of this formula, one from OQMD in space group P2_1/c, whose strongest bonds, judged by their lengths, form layers, lies 15 meV per atom below the crystal."]}, "run_times": {"this_property": ["r²SCAN+rVV10 single point, 37 runs (10 atoms): from 7 s to 23 s (both of those: 96 k-points) on 4 vCPUs, summing to 8.0 min.", "r²SCAN+rVV10 single point, 172 runs: from 4 s (20 atoms, 48 k-points) to 76 s (80 atoms, 16 k-points) on 16 vCPUs, summing to 52 min.", "r²SCAN DFPT permittivity and Born charges with their ground state (10 atoms, 75 k-points, further k-points of its own for the field's response): 16 s on 16 vCPUs (Intel Xeon).", "phonopy, phonon spectrum and thermal properties from given force constants (10 atoms): 4 s on 4 vCPUs (Intel Xeon).", "phonopy, phonon density of states from given force constants (10 atoms): 2 s on 4 vCPUs (Intel Xeon).", "phonopy, phonon dispersion from given force constants (10 atoms): 2 s on 4 vCPUs (Intel Xeon).", "Together these used 14 vCPU-hours."]}}